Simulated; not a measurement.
{"formula": "CaReO3", "space_group": "Imm2", "property": "refractive index and optical absorption", "method": {"name": "r²SCAN by independent particles, moved to HSE06's gap, without excitons, local fields, phonons or spin–orbit coupling", "program": "dft", "known_error": "In our tests on 54 crystals with direct gaps over 1.2 eV, it missed the refractive index measured below the gap by 3% on average, while Abbe numbers were about a quarter too high, and absorption near the edge was often only half the measured."}, "notes": ["If p, d or f levels of Re form a band edge, spin–orbit coupling mixes them, which can brighten a weak or forbidden transition, though not one that parity forbids, and can shrink the spread between polarisations.", "The onsets share the error of HSE06's gap. In our tests on 25 oxides of early transition metals to which it gave 2 to 4 eV, HSE06 missed the measured gap, mostly an edge of absorption, by 0.4 eV on average, and was usually too wide.", "Coordinates of k are in the reciprocal axes of the conventional cell.", "The remaining notes are on the crystal's structure and ground state.", "The gap in r²SCAN is typically 20 to 30% too narrow, by our tests."], "caution": "Some of these results are doubtful; see the notes after them.", "values": {"refractive_index_at_long_wavelengths": 2.23, "electronic_permittivity": 4.99, "refractive_index_at_589_nm": 2.44, "refractive_index_at_589_nm_by_polarisation": {"along a": 2.97, "along b": 2.16, "along c": 2.08}, "birefringence_at_long_wavelengths": 0.539, "birefringence_at_589_nm": 0.889, "abbe_number": null, "onset_of_direct_absorption_at_1_per_μm_eV": 2.33, "onset_above_band_gap_eV": 0.01, "onset_of_direct_absorption_at_10_per_μm_eV": 3.0, "direct_absorption_at_589_nm_per_μm": 0, "efficiency_of_an_ideal_solar_cell_0.5_μm_thick_by_direct_absorption_percent": 15.3}, "structure": {"cell": {"a": 6.115, "b": 10.146, "c": 5.072}, "sites": [["Ca", "4d", 0, 0.1787, 0], ["Re", "4c", 0.313, 0, 0.4866], ["O", "4c", 0.229, 0, 0.1455], ["O", "8e", 0.2496, 0.344, 0.1444]], "relaxed_in": "r²SCAN", "starting_structure": "a calculated one from the Alexandria database"}, "ground_state": {"method": "r²SCAN", "program": "dft", "energy_above_hull_meV_per_atom": 84, "magnetic_order": "none"}, "notes_on_the_results": {"notes": ["Every transition is moved up by 0.67 eV, which makes the least direct gap 2.32 eV, as in HSE06. That is also its band gap.", "The transition across r²SCAN's least direct gap, at the zone-boundary point k = (0.5, 0.5, 0.5), is weak: its Kane energy 2|p|²/m is 0.12 eV, as a mean over polarisations (0.34 along a, 0.00 along b and 0.00 along c). No transition at that point up to 3.0 eV higher has a mean Kane energy of 1 eV.", "Some polarisation reaches 1 per μm at 2.32 eV, and each has done so by 3.09 eV. But they don't all reach it at once until 3.28 eV. By axis, it is first reached at 2.32 eV along a, 2.68 eV along b and 3.09 eV along c.", "Up to 9 eV, the mean ε₂, smoothed by 0.1 eV, has peaks of 5.0 at 3.5 eV, 2.9 at 5.5 eV and 9.9 at 6.4 eV.", "The mean index rises by 0.2369 from 656 to 486 nm, for an Abbe number of 6.1, which doesn't count, since the crystal absorbs at or near those wavelengths.", "Sunlight (AM1.5G) offers 8.6 mA/cm² above the band gap of 2.32 eV, of which a film 500 nm thick on a mirror, with no reflection at its front, absorbs 8.2. With only the radiative loss of a perfect absorber with that gap, a film's efficiency would be 15.3%.", "Spin–orbit coupling, which is left out, narrows the least direct gap by 0.06 eV, and may move the onsets by as much.", "The remaining notes are on the crystal's structure and ground state.", "The crystal lies 84 meV per atom above another structure of this formula, one from our own calculations in space group Cmcm."]}, "run_times": {"this_property": ["HSE06 single point with band energies (10 atoms, 75 k-points, bands at 5 k-points): 24 s on 16 vCPUs (Intel Xeon).", "r²SCAN single point with independent-particle optics (10 atoms, 120 k-points, 60-point k-mesh for the optics, 96 bands, k·p interpolation between the k-points): 60 s on 4 vCPUs (Intel Xeon).", "r²SCAN single point with independent-particle optics (10 atoms, 120 k-points, 1 k-point for the optics, 36 empty bands): 23 s on 4 vCPUs (Intel Xeon).", "Together these used 12 vCPU-minutes."]}}